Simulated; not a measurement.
{"formula": "SrAl2O4", "space_group": "P2_1", "property": "an insulator's gap by self-consistent GW, the same whatever the starting functional", "method": {"name": "QSGW, starting from the crystal as relaxed in r²SCAN", "program": "VASP 6.6.1; our DFT code", "as_run": ["QSGW, by VASP on top of our DFT code's G₀W₀, on the structure that r²SCAN relaxed in our DFT code, without spin–orbit coupling or phonons. Starting from HSE06, the levels and orbitals are iterated in both G and the screening."], "by_quantity": ["band gap, least direct gap: QSGW"], "in_general": "Quasiparticle self-consistent GW iterates the levels and orbitals until they reproduce themselves, so it doesn't depend on the starting functional. Its screening lacks the attraction between electrons and holes and is too weak, so its gaps were 0.55 eV wider than measured ones on average over 154 crystals (Großmann and colleagues, 2025). Spin–orbit coupling and phonons, which both narrow gaps, are left out. Our DFT code calculates the first step and VASP the further cycles. Our own scripts extrapolate the first step in plane waves and k-points, add the cycles' change, corrected for their coarse mesh, and interpolate onto denser bands."}, "notes": ["QSGW, by VASP on top of our DFT code's G₀W₀, on the structure that r²SCAN relaxed in our DFT code, without spin–orbit coupling or phonons. Starting from HSE06, the levels and orbitals are iterated in both G and the screening."], "values": {"band_gap_by_QSGW_in_eV": 9.01, "least_direct_gap_by_QSGW_in_eV": 9.09}, "structure": {"cell": {"a": 5.164, "b": 8.808, "c": 8.445, "beta": 93.5}, "sites": [["Sr", "2a", 0.199, 0, 0.0303], ["Sr", "2a", 0.2516, 0.9929, 0.4898], ["Al", "2a", 0.2, 0.323, 0.32], ["Al", "2a", 0.2222, 0.3247, 0.7082], ["Al", "2a", 0.2713, 0.6547, 0.2], ["Al", "2a", 0.2883, 0.662, 0.8099], ["O", "2a", 0.0623, 0.1985, 0.8287], ["O", "2a", 0.0979, 0.8276, 0.7941], ["O", "2a", 0.1016, 0.5093, 0.7322], ["O", "2a", 0.1181, 0.275, 0.5131], ["O", "2a", 0.3439, 0.5027, 0.3282], ["O", "2a", 0.3541, 0.6064, 0.0082], ["O", "2a", 0.4083, 0.1769, 0.2687], ["O", "2a", 0.4369, 0.8218, 0.2639]], "relaxed_in": "r²SCAN", "starting_structure": "a measured one from the Crystallography Open Database"}, "notes_on_the_results": {"notes": ["Band gap by QSGW: 9.01 eV, indirect, from the zone-boundary point k = (0.5, 0, 0) to Γ. The least direct gap is 9.09 eV, at Γ. Here k is in the reciprocal axes of the conventional cell.", "Between the two edge states HSE06 gives a gap of 5.95 eV, one step of GW from it gives 7.79 and QSGW gives 9.01."], "on_the_method": {"caveats": ["The numerical error is about ±0.14 eV, its largest part from the first step's extrapolations."], "uncertainty_of_the_calculation": {"band gap": "0.14 eV"}}}, "run_times": {"this_calculation": ["Our DFT code, G₀W₀@HSE06 quasiparticle energies with their ground state, 2 runs (28 atoms, 951 bands, 100 eV screening cutoff): 72 s (8 k-points) and 1.8 min (16 k-points) on 16 vCPUs (AMD EPYC).", "Our DFT code, G₀W₀@r²SCAN quasiparticle energies with their ground state, 2 runs (28 atoms, 2 k-points): 13 s (951 bands, 100 eV screening cutoff) and 27 s (1,049 bands, 105 eV screening cutoff) on 4 vCPUs (AMD EPYC).", "Our DFT code, G₀W₀@r²SCAN quasiparticle energies with their ground state (28 atoms, 2 k-points, 1,957 bands, 165 eV screening cutoff): 37 s on 16 vCPUs (Intel Xeon).", "Our DFT code, G₀W₀@r²SCAN quasiparticle energies with their ground state (28 atoms, 2 k-points, 3,762 bands, 260 eV screening cutoff): 66 s on 60 vCPUs (AMD EPYC).", "Our DFT code, r²SCAN single point with band energies (28 atoms, 24 k-points, bands at 4 k-points): 16 s on 4 vCPUs (AMD EPYC 9R45)."]}}